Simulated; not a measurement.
{"material": "amorphous Si oxynitride with 29% N", "nominal_atomic_percent": {"N": 18.44, "O": 45.15, "Si": 36.41}, "how_its_cells_were_made": "The learned potential PET-MAD-S 1.6 cooled 6 melts of about 98 atoms (starting temperature 4100 to 4400 K) at 90 to 96 K/ps, with its pressure corrected to DFT's, to 45% of their starting temperature, and then to 300 K in a few ps. VASP, in r²SCAN+rVV10 without spin, then relaxed each glass's atoms and volume at 0 K. Springs kept the hot anions from pairing. So fast a quench leaves more disorder than a real glass has, and the composition may really crystallise or unmix.", "cells": 6, "density": {"method": "The volume that VASP's r²SCAN+rVV10 gave after the learned potential's quench.", "known_error": "It was 4% from the measured density (root mean square) in 45 oxide glasses and dense films.", "caution": "Some of these results are doubtful; see the notes after them.", "g_per_cm3": 2.42, "notes_on_the_results": {"caution": ["In cells 3 and 5, 8.1 to 12% of the volume lies over 2.2 Å from any atom, where another cell of this glass has 2%. Such holes can put the density, the conductivity and the dielectric constants far under a dense film's."]}}, "thermal_conductivity": {"method": "Calculated by the harmonic theory of Allen and Feldman, in r²SCAN+rVV10 without spin, by our plane-wave PAW DFT code. That relaxed each cell's atoms again at its volume, to 0.003 eV/Å, and found its force constants by perturbation theory, at 500 eV and Γ. They were interpolated to 4×4×4 wavevectors, with the long-ranged forces of the Born charges. A mode's diffusivity sums its couplings to the others by the heat flux, and we gave that sum's delta function a Gaussian's standard deviation of 1.6 to 1.7 meV, which is four spacings of the lower half of the modes. The modes have Bose–Einstein statistics, and the structure is frozen at every temperature. Anharmonicity, the long free paths of sound waves, any electrons' heat and a film's interfaces are left out.", "known_error": "It usually reads low, and it failed its check on films. For about 55 bulk oxide glasses at room temperature, it gave a median 0.8 of the measured value, and 0.65 to 1.1 for eight in ten. About a quarter of those were measured as diffusivities, which we multiplied by our own heat capacities. For 19 oxide and nitride films the median was 0.8 too, but that range was 0.5 to 1.6, and it predicted the changes between one laboratory's films no better than assuming none. In–Zn and In–Ga–Zn oxides read 0.45 to 0.75, and no oxide of Hf or Zr could be checked. Other temperatures are nearly unchecked, and the cold values can be much lower still, as Si₃N₄'s was at 100 K.", "numerical_tests": "In tests on three to fourteen oxide cells each, other k-points, a higher cutoff or HSE06 moved the value at 300 K by under 2%. Twice the atoms moved Al₂O₃'s by 2%, and SiO₂'s by −1 ± 8%. VASP's force constants, with our own sum, agreed within 3% in two cells.", "at_300_k_w_per_m_k": 0.964, "its_standard_error_over_the_cells": 0.03, "by_cell_at_300_k_w_per_m_k": {"1": 0.967, "2": 1.02, "3": 0.857, "4": 1.02, "5": 0.927, "6": 0.992}, "thermal_diffusivity_at_300_k_mm2_per_s": 0.554, "by_temperature_w_per_m_k": {"100 K": 0.424, "150 K": 0.626, "200 K": 0.773, "250 K": 0.881, "300 K": 0.964, "400 K": 1.08, "500 K": 1.15, "600 K": 1.19}}, "minimum_thermal_conductivity": {"method": "Cahill and Pohl's formula, for comparison, with the speeds of sound from Voigt's averages of VASP's r²SCAN+rVV10 elastic constants. For those a learned potential proposed how the ions follow a strain.", "known_error": "For about 75 oxides and nitrides, the value at 300 K was a median 1.0 times the measured one, and 0.7 to 1.6 for eight in ten. Such cells' Young's moduli average about a fifth under the measured ones, so the speeds are probably a tenth low.", "longitudinal_and_transverse_speeds_km_per_s": [7.2, 4.25], "at_300_k_w_per_m_k": 1.2, "at_high_temperature_w_per_m_k": 1.5}, "thermodynamics": {"method": "Our harmonic sums over the same r²SCAN+rVV10 modes of our DFT code, at constant volume.", "known_error": "They weren't checked against measurements. They leave out anharmonicity, expansion, the glass transition and the configurational entropy.", "heat_capacity_j_per_g_k": {"100 K": 0.227, "150 K": 0.378, "200 K": 0.51, "250 K": 0.623, "300 K": 0.719, "400 K": 0.866, "500 K": 0.966, "600 K": 1.03}, "vibrational_entropy_at_300_k_j_per_k_and_mole_of_atoms": 12.6, "zero_point_energy_mev_per_atom": 107.0}, "vibrations": {"method": "Our sums over the same harmonic r²SCAN+rVV10 modes and Allen–Feldman diffusivities of our DFT code, with the cells pooled. A participation ratio is 1 where all atoms share a mode's energy equally.", "known_error": "They weren't checked against measurements. In four cells of various glasses, VASP's wavenumbers agreed within about 5 cm⁻¹ (root mean square). So small a cell describes the lowest band poorly, and overstates a localised mode's participation ratio.", "columns": ["per cent of the modes", "their mean diffusivity in mm²/s", "per cent of the conductivity at 300 K", "their mean participation ratio at Γ", "per cent of the infrared intensity at Γ, by the Born charges of every cell"], "by_wavenumber_per_cm": {"0 to 100": [3.7, 1.121, 12.6, 0.41, 0.0], "100 to 200": [10.4, 0.8, 24.8, 0.49, 0.3], "200 to 300": [11.9, 0.658, 21.8, 0.48, 1.0], "300 to 400": [13.3, 0.543, 18.0, 0.5, 4.3], "400 to 500": [11.6, 0.392, 9.9, 0.47, 7.5], "500 to 600": [6.4, 0.33, 3.8, 0.4, 4.1], "600 to 700": [5.9, 0.353, 3.1, 0.36, 4.2], "700 to 800": [8.1, 0.266, 2.5, 0.33, 6.4], "800 to 900": [7.2, 0.191, 1.3, 0.24, 15.3], "900 to 1000": [5.5, 0.149, 0.6, 0.14, 17.8], "1000 to 1100": [7.2, 0.223, 0.8, 0.2, 23.5], "1100 to 1200": [5.9, 0.259, 0.6, 0.17, 10.6], "1200 to 1300": [2.6, 0.184, 0.1, 0.08, 3.9], "1300 to 1400": [0.2, 0.054, 0.0, 0.02, 0.9], "1400 to 1500": [0.1, 0.041, 0.0, 0.02, 0.2]}}, "dielectric_response": {"method": "Perturbation theory in r²SCAN+rVV10 by our DFT code, on a shifted 2×2×2 mesh, with the ions' part from the harmonic modes at Γ. One soft mode can dominate that part in a cell, so these are medians over every cell.", "known_error": "These weren't themselves checked against measurements. In 356 oxide cells both constants were a median 2% above those of a method in VASP, whose static constant erred by about 25% against measured oxides. That one was 1.6 to 1.8 times too high for five of nine films with much La or Zr, and only 0.4 to 0.6 of the four highest measured constants, those of Nb₂O₅, SrTa₂O₆, LaLuO₃ and a bismuth borate.", "electronic_dielectric_constant": 2.6, "static_dielectric_constant": 4.87, "mean_born_charges_e": {"N": -2.01, "O": -1.74, "Si": 3.18}}, "run_times": ["r²SCAN+rVV10 relaxation, perturbation theory with a field and Allen–Feldman sums in our DFT code, 6 runs (96 to 99 atoms): 327 to 402 s each on 16 vCPUs (AMD EPYC)."]}